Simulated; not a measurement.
{"formula": "Li2CoCr2O6", "space_group": "C2/m", "property": "relaxed structure and formation energy", "method": {"name": "r²SCAN+U (U = 2.3 eV on Co and 1 eV on Cr)", "program": "dft", "known_error": "On oxides and halides with a U in our tests, it missed measured formation enthalpies by 0.03 eV per atom and volumes by 1% on average. Its competing phases and elements may have used any of our builds. Put on one zero, their energies agreed within 0.13 meV per atom in nine of ten, but about one magnetic run in fifty ended in another state."}, "notes": ["A learned potential took the relaxation's first steps, and DFT finished it. No distortion of lower symmetry was looked for, except any that an order of spins or orbitals brings, so the crystal may be unstable against one.", "The hull is built from a list of measured and predicted phases of these elements, in the same method. Most of those were relaxed by a learned potential and then loosely by DFT, which in a few left the potential's cell as it was.", "The energies of the metals with a U, and of O₂, F₂ and Cl₂, each have a shift that is fitted to measured formation enthalpies.", "The states at the Fermi level are averaged over about 0.1 eV.", "A label such as O1 counts that element's sites, in the structure's order.", "The formation energy is relative to bcc Li, Co's fitted energy, Cr's fitted energy and O₂'s fitted energy.", "r²SCAN+U can choose the wrong magnetic order, or give one to a crystal that really has none."], "caution": "Some of these results are doubtful; see the notes after them.", "values": {"formation_energy_eV_per_atom": -2.012, "energy_above_hull_meV_per_atom": 75, "band_gap_eV": 0.0, "states_at_fermi_level_per_eV_per_atom": 0.22, "unenhanced_sommerfeld_coefficient_mJ_per_K2_per_mol_of_atoms": 0.52, "density_g_per_cm3": 4.45, "volume_Å3_per_atom": 9.25, "magnetic_order": "ferromagnetic", "kind_of_order_is_decided_in_this_method": false, "net_moment_μB_per_formula_unit": 5.0, "dimensions_of_bonding": 3, "is_polar": false, "nearest_neighbours_Å": {"Cr–O": 1.89, "Co–O": 1.9, "Li–O": 1.97}, "neighbours": {"Li": "6 O at 1.97 to 2.31 Å [LiO₆ octahedron, uneven bonds, angles 80 to 105°]", "Co": "6 O (4 at 1.90 and 2 at 1.93 Å) [CoO₆ octahedron, angles 82 to 98°]", "Cr": "6 O at 1.89 to 1.98 Å [CrO₆ octahedron, angles 84 to 99°]", "O1": "1 Co at 1.93 Å, 2 Cr at 1.97 Å and 3 Li (2 at 2.18 and 1 at 2.31 Å)", "O2": "3 Cr (2 at 1.96 and 1 at 1.98 Å) and 2 Li at 2.10 Å", "O3": "1 Cr at 1.89 Å, 2 Co at 1.90 Å and 1 Li at 1.97 Å"}, "shortest_distances_of_other_pairs_Å": {"Co–Cr": 2.82, "Li–Cr": 2.82, "Li–Co": 2.83, "Li–Li": 2.87, "Co–Co": 2.87, "Cr–Cr": 2.87}, "lowest_mixture_of_other_formulas": [{"formula": "CoCr2O4", "space_group": "Fd-3m", "share_of_atoms": 0.318, "formation_energy_eV_per_atom": -2.13, "structure_is_from": "the Materials Project"}, {"formula": "Li2CrO4", "space_group": "R-3", "share_of_atoms": 0.318, "formation_energy_eV_per_atom": -2.08, "structure_is_from": "the Materials Project"}, {"formula": "LiCoO2", "space_group": "R-3m", "share_of_atoms": 0.182, "formation_energy_eV_per_atom": -1.699, "structure_is_from": "the Materials Project"}, {"formula": "LiCrO2", "space_group": "R-3m", "share_of_atoms": 0.182, "formation_energy_eV_per_atom": -2.41, "structure_is_from": "the Materials Project"}], "energy_above_that_mixture_meV_per_atom": 75}, "structure": {"cell": {"a": 12.614, "b": 2.873, "c": 5.808, "beta": 104.84}, "sites": [["Li", "4i", 0.3474, 0, 0.1855], ["Co", "2a", 0, 0, 0], ["Cr", "4i", 0.3392, 0, 0.6662], ["O", "4i", 0.1579, 0, 0.1001], ["O", "4i", 0.1765, 0, 0.5689], ["O", "4i", 0.4934, 0, 0.7817]], "relaxed_in": "r²SCAN+U (U = 2.3 eV on Co and 1 eV on Cr)", "before_relaxation": {"source": "a calculated one from the Materials Project", "space_group": "C2/m", "cell": {"a": 13.335, "b": 2.915, "c": 5.872, "beta": 105.04}, "sites": [["Li", "4i", 0.3531, 0, 0.1973], ["Co", "2a", 0, 0, 0], ["Cr", "4i", 0.3369, 0, 0.6659], ["O", "4i", 0.1476, 0, 0.0869], ["O", "4i", 0.1802, 0, 0.5782], ["O", "4i", 0.4938, 0, 0.786]]}}, "notes_on_the_results": {"notes": ["Through its 6 O, Li shares edges with 4 Li, 2 Co and 4 Cr, and corners with 1 Co and 5 Cr. Through its 6 O, Co shares edges with 4 Li, 2 Co and 4 Cr, and corners with 2 Li. Through its 6 O, Cr shares edges with 4 Li, 2 Co and 4 Cr, and corners with 5 Li.", "No other structure of this formula was found to lie lower.", "The magnetic order is undecided, since the lowest states are too close to rank with confidence.", "Occupations of the d shells' natural orbitals, out of 1 for each spin, with U = 2.3 eV on Co and 1 eV on Cr: Co, majority 0.99 × 2, 0.94, 0.40, 0.35 and minority 0.99 × 3, 0.33, 0.32; Cr, majority 0.98, 0.97, 0.74, 0.37, 0.35 and minority 0.28, 0.27, 0.12, 0.11 × 2.", "The electrons with a U may settle in several states, and this is the lowest that a search found in this cell.", "Its Fermi level lies about 0.5 eV below a gap of about 2.1 eV, with 1 hole between them for every 11 atoms.", "The crystal comes out as a metal with its U, which suits insulators: a U favours moments, and an order of charges or orbitals that would open a gap can be missed."]}, "run_times": {"relaxation_and_ground_state": ["The learned potential PET-OMat, first guess at the structure, which DFT may not use (11 atoms): 8 s on 4 vCPUs (AMD EPYC).", "r²SCAN+U single point, 14 runs (11 atoms): from 10 s (200 k-points, light settings) to 67 s (200 k-points, spin-polarised, light settings) on 4 vCPUs (Intel Xeon), summing to 5.6 min.", "r²SCAN+U single point, 24 runs (spin-polarised): from 4 s (11 atoms, 240 k-points, light settings) to 82 s (22 atoms, 210 k-points) on 16 vCPUs, summing to 8.0 min.", "r²SCAN+U search for the lowest filling of the orbitals, 3 runs (11 atoms, 30 k-points, spin-polarised, light settings): 20 s to 3.3 min each on 4 vCPUs (Intel Xeon), summing to 4.4 min.", "r²SCAN+U relaxation, 6 runs (spin-polarised): from 10 s (11 atoms, 405 k-points, 3 steps) to 2.6 min (11 atoms, 405 k-points, 11 steps) on 16 vCPUs, summing to 6.4 min.", "r²SCAN+U single point with band energies, 2 runs (11 atoms, 960 k-points, spin-polarised): 25 s (bands at 32 k-points) and 28 s (bands at 614 k-points) on 16 vCPUs (Intel Xeon).", "Together these used 4.7 vCPU-hours."]}}